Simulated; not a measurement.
{"material": "amorphous Al₅₂B₄₈ oxynitride with 49% N", "nominal_atomic_percent": {"Al": 23.58, "B": 21.77, "N": 26.78, "O": 27.87}, "how_its_cells_were_made": "The learned potential PET-MAD-S 1.6 cooled 6 melts of about 97 atoms (starting temperature 3400 to 4000 K) at 95 to 110 K/ps, with its pressure corrected to DFT's, to 45% of their starting temperature, and then to 300 K in a few ps. VASP, in r²SCAN+rVV10 without spin, then relaxed each glass's atoms and volume at 0 K. Springs kept the hot anions from pairing. So fast a quench leaves more disorder than a real glass has, and the composition may really crystallise or unmix.", "caution": "Some of these results are doubtful; see the notes after them.", "cell": "Number 4 of 6. One cell's values scatter about the glass's.", "atoms_in_the_cell": {"Al": 23, "B": 21, "N": 26, "O": 27}, "structure": {"method": "A learned potential's quench, last relaxed in r²SCAN+rVV10 by our DFT code.", "cubic_cell_side_angstrom": 10.008, "positions_angstrom": {"Al": [[1.43, 9.62, 9.47], [2.41, 0.85, 7.1], [4.3, 3.48, 9.61], [3.19, 4.16, 2.55], [3.9, 9.11, 5.22], [8.26, 6.52, 9.13], [6.11, 6.4, 1.33], [6.28, 2.45, 6.31], [2.79, 5.43, 7.48], [0.47, 2.77, 5.42], [1.07, 6.26, 0.05], [4.08, 8.23, 8.16], [5.35, 0.86, 8.68], [0.51, 1.08, 2.14], [5.51, 6.98, 5.49], [9.1, 3.52, 7.6], [3.23, 1.8, 1.21], [0.06, 5.89, 6.85], [3.54, 1.98, 4.6], [8.42, 8.3, 4.97], [5.62, 5.77, 8.44], [8.45, 0.59, 7.26], [8.21, 5.89, 3.79]], "B": [[9.12, 3.17, 0.54], [8.0, 9.54, 1.57], [6.63, 4.15, 0.55], [0.17, 1.55, 8.9], [0.02, 3.69, 3.01], [8.69, 5.36, 1.49], [5.81, 4.46, 3.09], [1.06, 5.29, 2.67], [1.86, 8.47, 6.72], [7.37, 5.06, 6.93], [4.19, 7.84, 2.89], [0.4, 7.39, 5.17], [3.97, 2.83, 7.08], [7.84, 3.0, 4.09], [8.73, 9.12, 9.33], [1.15, 9.61, 4.5], [6.53, 8.13, 3.1], [6.38, 8.44, 9.7], [2.14, 7.5, 1.6], [5.94, 1.07, 4.32], [4.26, 4.54, 5.2]], "N": [[6.21, 5.81, 6.7], [9.43, 2.72, 9.25], [6.92, 1.94, 4.56], [5.94, 4.15, 9.27], [9.61, 5.11, 2.64], [9.63, 0.18, 8.89], [1.28, 7.25, 6.34], [8.52, 5.35, 7.79], [5.42, 7.8, 2.22], [4.15, 1.46, 7.41], [0.19, 8.57, 4.36], [8.05, 4.09, 0.89], [5.71, 4.6, 1.65], [9.26, 6.5, 5.21], [2.41, 9.01, 7.99], [6.88, 7.43, 4.3], [4.57, 3.22, 5.8], [9.24, 2.94, 4.04], [4.74, 0.51, 4.45], [7.58, 9.18, 0.24], [4.6, 4.71, 3.79], [5.3, 9.12, 9.15], [1.92, 6.07, 1.75], [6.51, 6.93, 9.61], [1.5, 4.12, 3.36], [2.13, 9.51, 5.65]], "O": [[3.02, 3.58, 0.81], [1.25, 0.71, 3.68], [1.5, 1.49, 8.51], [1.86, 0.69, 0.95], [6.83, 1.35, 7.67], [3.02, 8.27, 2.26], [7.51, 3.7, 6.56], [8.05, 9.32, 6.25], [3.95, 6.45, 8.43], [4.11, 7.65, 4.25], [9.03, 7.98, 8.67], [7.73, 6.32, 2.07], [9.45, 1.9, 6.67], [9.17, 0.17, 1.71], [4.73, 8.26, 6.5], [2.13, 2.12, 5.71], [7.14, 4.27, 3.76], [7.36, 9.2, 2.77], [1.33, 5.68, 8.46], [3.51, 2.32, 2.88], [1.49, 8.01, 0.44], [3.47, 3.78, 7.99], [0.0, 2.79, 1.67], [4.61, 1.75, 0.09], [0.47, 4.17, 6.52], [9.39, 6.05, 0.39], [3.48, 5.44, 5.86]]}}, "density": {"method": "The volume that VASP's r²SCAN+rVV10 gave after the learned potential's quench.", "known_error": "It was 4% from the measured density (root mean square) in 45 oxide glasses and dense films.", "g_per_cm3": 2.72}, "thermal_conductivity": {"method": "Calculated by the harmonic theory of Allen and Feldman, in r²SCAN+rVV10 without spin, by our plane-wave PAW DFT code. That relaxed the cell's atoms again at its volume, to 0.003 eV/Å, and found its force constants by perturbation theory, at 500 eV and Γ. They were interpolated to 4×4×4 wavevectors, with the long-ranged forces of the Born charges. A mode's diffusivity sums its couplings to the others by the heat flux, and we gave that sum's delta function a Gaussian's standard deviation of 1.9 meV, which is four spacings of the lower half of the modes. The modes have Bose–Einstein statistics, and the structure is frozen at every temperature. Anharmonicity, the long free paths of sound waves, any electrons' heat and a film's interfaces are left out.", "known_error": "It usually reads low, and it failed its check on films. For about 55 bulk oxide glasses at room temperature, it gave a median 0.8 of the measured value, and 0.65 to 1.1 for eight in ten. About a quarter of those were measured as diffusivities, which we multiplied by our own heat capacities. For 19 oxide and nitride films the median was 0.8 too, but that range was 0.5 to 1.6, and it predicted the changes between one laboratory's films no better than assuming none. In–Zn and In–Ga–Zn oxides read 0.45 to 0.75, and no oxide of Hf or Zr could be checked. Other temperatures are nearly unchecked, and the cold values can be much lower still, as Si₃N₄'s was at 100 K.", "at_300_k_w_per_m_k": 1.12, "along_x_y_and_z_at_300_k_w_per_m_k": [1.15, 1.07, 1.14], "by_temperature_w_per_m_k": {"100 K": 0.435, "150 K": 0.676, "200 K": 0.866, "250 K": 1.01, "300 K": 1.12, "400 K": 1.27, "500 K": 1.37, "600 K": 1.43}}, "dielectric_response": {"method": "Perturbation theory in r²SCAN+rVV10 by our DFT code, on a shifted 2×2×2 mesh, with the ions' part from the harmonic modes at Γ. One soft mode can dominate that part in a cell.", "known_error": "These weren't themselves checked against measurements. In 356 oxide cells both constants were a median 2% above those of a method in VASP, whose static constant erred by about 25% against measured oxides. That one was 1.6 to 1.8 times too high for five of nine films with much La or Zr, and only 0.4 to 0.6 of the four highest measured constants, those of Nb₂O₅, SrTa₂O₆, LaLuO₃ and a bismuth borate.", "electronic_dielectric_constant": 3.3, "static_dielectric_constant": 8.38, "mean_born_charges_e": {"Al": 2.79, "B": 2.08, "N": -2.16, "O": -1.92}}, "notes_on_the_results": {"caution": ["In this cell, as last relaxed in r²SCAN+rVV10 by our DFT code, boron has only two neighbours within 2 Å at 1 of 21 sites. The learned potential's fast quench often leaves such atoms, which a real glass needn't have. In r²SCAN+rVV10, cells with them typically have a harmonic mode at 1,800 to 2,100 cm⁻¹, which cells without them lack."]}, "run_times": ["r²SCAN+rVV10 relaxation, perturbation theory with a field and Allen–Feldman sums in our DFT code (97 atoms): 286 s on 16 vCPUs (AMD EPYC)."]}